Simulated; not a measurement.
{"formula": "Fe7O2F14", "space_group": "P-1", "property": "effective masses", "method": {"name": "r²SCAN+U without spin–orbit coupling or phonons, as the bare bands' conductivity masses, averaged over each edge's carriers at 300 K", "program": "The DFT code and BoltzTraP2 26.3.1"}, "notes": ["A carrier's mass is the harmonic mean over directions.", "The distance to the next band is the least at one k-point, among the states within 0.1 eV of the edge.", "A density-of-states mass is that of one band with both spins which would hold as many carriers.", "The moments are held in their order, which a real crystal may have lost at 300 K. Another order, even of nearly the same energy, can halve or double a heavy mass.", "Values are capped at 50 mₑ. A heavier mass is only rough, and the interpolation's noise can make it far too light.", "These masses can depend strongly on the U, and with the same U two codes differed by a quarter in one of our tests. Real carriers in such a crystal may hop as small polarons, which are left out.", "Coordinates of k are in the reciprocal axes of the conventional cell.", "The remaining notes are on the crystal's structure and ground state.", "In our tests on five chlorides and bromides, the gap in r²SCAN with a U was up to 1.5 eV too narrow. We have tested no fluoride, whose gap may be several eV too narrow.", "r²SCAN+U can choose the wrong magnetic order, or give one to a crystal that really has none."], "caution": "Some of these results are doubtful; see the notes after them.", "values": {"electron_mass_mₑ": "over 50", "electron_masses_by_direction_mₑ": {"at 3° from the normal to the bc plane": "over 50", "at 2° from [011]": "over 50", "at 28° from b": "over 50"}, "electron_density_of_states_mass_mₑ": 22, "effective_density_of_conduction_states_at_300_K_per_cm3": 2.6e+21, "conduction_bottom_at": "zone-boundary point k = (0.5, −0.5, 0)", "distance_to_the_next_conduction_band_of_its_spin_eV": 0.09, "distance_to_the_conduction_bottom_of_the_other_spin_eV": 0.24, "hole_mass_mₑ": "over 50", "hole_masses_by_direction_mₑ": {"at 7° from a": 37, "at 19° from c": "over 50", "at 19° from the normal to the ac plane": "over 50"}, "hole_density_of_states_mass_mₑ": 14, "effective_density_of_valence_states_at_300_K_per_cm3": 1.3e+21, "valence_top_at": "zone-boundary point k = (0.5, −0.5, 0)", "distance_to_the_next_valence_band_of_its_spin_eV": 0.01, "distance_to_the_valence_top_of_the_other_spin_eV": 0.81}, "structure": {"cell": {"a": 4.717, "b": 5.963, "c": 10.377, "alpha": 93.86, "beta": 90.16, "gamma": 92.14}, "sites": [["Fe", "1a", 0, 0, 0], ["Fe", "1c", 0, 0.5, 0], ["Fe", "1f", 0.5, 0, 0.5], ["Fe", "2i", 0.0127, 0.2329, 0.7431], ["Fe", "2i", 0.4962, 0.7185, 0.7489], ["O", "2i", 0.1659, 0.2496, 0.9098], ["F", "2i", 0.2367, 0.4734, 0.6805], ["F", "2i", 0.2395, 0.0242, 0.1856], ["F", "2i", 0.2374, 0.5149, 0.1688], ["F", "2i", 0.2442, 0.7882, 0.4029], ["F", "2i", 0.2546, 0.7271, 0.9195], ["F", "2i", 0.2557, -0.0016, 0.6595], ["F", "2i", 0.3169, 0.2373, 0.427]], "relaxed_in": "r²SCAN+U (U = 2.5 eV on Fe)", "starting_structure": "a calculated one from the Materials Project"}, "ground_state": {"method": "r²SCAN+U", "program": "dft", "energy_above_hull_meV_per_atom": 76, "magnetic_order": "ferrimagnetic"}, "notes_on_the_results": {"notes": ["Electrons, whose edge lies at the zone-boundary point k = (0.5, −0.5, 0): 510 mₑ at 3° from the normal to the bc plane, 2100 at 2° from [011] and 30000 at 28° from b, with a harmonic mean of 1200. Their density-of-states mass, that of one band with both spins which would hold as many carriers as all their valleys do, is 21.9 mₑ. At the edge's own wavevector, the next band of its spin lies 0.11 eV higher. Among the states within 0.1 eV of the edge, that vertical distance falls to about 0.09 eV. The other spin's edge lies about 0.24 eV higher.", "Holes, whose edge lies at the zone-boundary point k = (0.5, −0.5, 0): 36.9 mₑ at 7° from a, 140 at 19° from c and 230 at 19° from the normal to the ac plane, with a harmonic mean of 78. Their density-of-states mass, that of one band with both spins which would hold as many carriers as all their valleys do, is 14.1 mₑ. At the edge's own wavevector, the next band of its spin lies 0.13 eV lower. Among the states within 0.1 eV of the edge, that vertical distance falls to about 0.01 eV. The other spin's edge lies about 0.81 eV lower.", "The gap of these bands, 0.84 eV, is well under HSE06's, 1.45, but HSE06 can overstate the gaps of such compounds, so either may be the nearer."], "on_the_method": {"known_error": "We have no test on magnets or on bands as narrow as its electrons' and holes', whose masses depend strongly on the functional and the U, and whose real carriers often hop as small polarons."}}, "run_times": {"this_property": ["r²SCAN+U single point with band energies, 6 runs (23 atoms, 144 k-points, spin-polarised): from 52 s (bands at 91 k-points) to 85 s (bands at 160 k-points) on 16 vCPUs (AMD EPYC), summing to 6.7 min.", "BoltzTraP2, band interpolation and Boltzmann transport (23 atoms, 15 bands, 111 irreducible k-points): 5 s on 4 vCPUs (AMD EPYC).", "Together these used 1.8 vCPU-hours."]}}